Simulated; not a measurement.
{"formula": "Ca5InGa2", "space_group": "I4/mcm", "property": "optical response and colour of a metal", "method": {"name": "r²SCAN", "program": "dft", "known_error": "In our tests on 21 metals, its reflectance near 633 nm missed the measured one by 4 percentage points in the median, but by 19 to 28 in copper, TiN and AuAl₂, and in an earlier test by 38 in VN."}, "notes": ["The spectrum is that of independent particles, without local fields or spin–orbit coupling. The free electrons' damping isn't calculated, but taken as 0.1 eV. The transitions between bands are smeared by 0.1 eV, and their lifetimes, which would smooth peaks and dips, are left out.", "A reflectance is a flat surface's at normal incidence, and the colour is that of its mirror reflection in daylight. They and ε are means over polarisations. The film is free-standing and has that mean ε, and the sunlight is AM1.5G. The sphere is far smaller than the wavelength, and a value for a range is a mean over photon energy.", "The lowest plasmon is taken as the first energy at which ε₁ rises through zero with an ε₂ under 2, or under 5 if that zero is sharp. The strongest peak of energy loss can lie far higher. Over 8 eV ε₁ often grazes zero, so the plasmon can be many eV wide, and another zero could have counted. Its energy hasn't been tested against measurement."], "values": {"unscreened_plasma_energy_of_free_electrons_eV": 2.27, "least_unscreened_plasma_energy_over_polarisations_eV": 2.12, "polarisation_of_plasmon_and_onset": "along c", "lowest_plasmon_eV": 10.88, "interband_onset_eV": null, "reflectance_percent": {"450 nm": 63, "550 nm": 62, "633 nm": 57, "650 nm": 57}, "permittivity_at_633_nm": {"ε1": -4.1, "ε2": 18}, "interband_ε2": {"0.5 eV": 57, "0.75 eV": 33, "1 eV": 21, "1.25 eV": 15, "1.5 eV": 15, "2 eV": 17, "3 eV": 3.4, "5 eV": 6.3}, "plasmonic_quality_−ε1/ε2_at_633_nm": 0.23, "colour_CIELAB": {"L*": 83, "a*": -5, "b*": -1, "C*": 5}, "sunlight_absorbed_by_an_opaque_piece_percent": 44, "daylight_through_a_10_nm_film_percent": 29, "width_of_hyperbolic_range_eV": 0.0, "absorption_of_a_small_sphere_in_water_um2_per_um3": {"400 to 700 nm": 37, "700 to 1350 nm": 7.3}, "mean_interband_ε2_from_800_to_2500_nm": 25}, "structure": {"cell": {"a": 8.052, "c": 14.996}, "sites": [["Ca", "4c", 0, 0, 0], ["Ca", "16l", 0.1792, 0.6792, 0.1399], ["In", "4a", 0, 0, 0.25], ["Ga", "8h", 0.3919, 0.8919, 0]], "relaxed_in": "r²SCAN", "starting_structure": "a calculated one from the Alexandria database"}, "ground_state": {"method": "r²SCAN", "program": "dft", "energy_above_hull_meV_per_atom": 0, "magnetic_order": "none"}, "notes_on_the_results": {"notes": ["The free electrons' plasma energy is 2.27 eV (2.1 across c and 2.5 along c). The plasmon is given for light polarised along c, where the crystal conducts best. That polarisation's ε₁ first rises through zero at 1.21 eV, but with an ε₂ of 14 that is too damped to count as a plasmon. The lowest zero that is sharp, or has little loss, is the plasmon at 10.88 eV.", "Up to 8 eV, the mean ε₂ of the transitions between bands has local peaks of 23 at 1.7 eV and 6.3 at 5.0 eV. For light polarised along c, the ε₂ of the transitions between bands is already over 1 at 0.3 eV, the lowest energy that is looked at, so no onset is given. A clear window, in which it stays under 1 just above the plasmon, is looked for only where the plasmon lies under 5 eV.", "Between 0.5 and 5 eV, a small sphere of it in water absorbs with its most prominent peak at 3.00 eV, where its cross-section for each volume is 94 μm² per μm³ and ε is −2.9 + 3.0i for the polarisation that absorbs most. The sphere's plasmon needs ε₁ near −3.5 and a small ε₂.", "From 4.91 eV to 5.03 eV, ε₁ is negative for one polarisation and positive for another, and that is the widest of several such stretches. But to count as hyperbolic it has to be larger in size than ε₂ in both, and no such range is 0.05 eV wide. Within that stretch it comes nearest at 5.01 eV, where ε is 0.31 + 6.8i across c and −0.17 + 5.3i along c."]}, "run_times": {"this_property": ["r²SCAN single point with independent-particle optics (16 atoms, 147 k-points, 273 bands, k·p interpolation between the k-points): 3.0 min on 4 vCPUs (AMD EPYC)."]}}